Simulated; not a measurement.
{"formula": "Li4CuO3", "space_group": "Cc", "property": "relaxed structure and formation energy", "method": {"name": "r²SCAN", "program": "dft", "known_error": "On oxides and halides in our tests, it missed measured formation enthalpies by 0.07 eV per atom and volumes by 1% on average. Its competing phases and elements may have used any of our builds. Put on one zero, their energies agreed within 0.13 meV per atom in nine of ten, but about one magnetic run in fifty ended in another state."}, "notes": ["A learned potential took the relaxation's first steps, and DFT finished it. No distortion of lower symmetry was looked for, except any that an order of spins or orbitals brings, so the crystal may be unstable against one.", "The hull is built from a list of measured and predicted phases of these elements, in the same method. Most of those were relaxed by a learned potential and then loosely by DFT, which in a few left the potential's cell as it was.", "In our tests the cohesive energies of 22 transition metals missed by 0.4 eV per atom on average, and a compound carries its elements' errors in proportion.", "A label such as Li1 counts that element's sites, in the structure's order.", "The formation energy is relative to bcc Li, fcc Cu and O₂ molecules.", "Our list of phases has no other structure of this formula, so none was compared.", "Its gap is called direct or indirect in the zone of the magnetic cell, which is twice as large as the crystal's primitive cell and folds its bands.", "r²SCAN can choose the wrong magnetic order, or give one to a crystal that really has none."], "caution": "Some of these results are doubtful; see the notes after them.", "values": {"formation_energy_eV_per_atom": -1.64, "energy_above_hull_meV_per_atom": 75, "cohesive_energy_eV_per_atom": 3.98, "band_gap_eV": 1.15, "gap_is_direct": false, "least_direct_gap_eV": 1.19, "density_g_per_cm3": 2.98, "volume_Å3_per_atom": 9.7, "magnetic_order": "antiferromagnetic", "kind_of_order_is_decided_in_this_method": true, "net_moment_μB_per_formula_unit": 0.0, "dimensions_of_bonding": 3, "is_polar": true, "nearest_neighbours_Å": {"Cu–O": 1.82, "Li–O": 1.88}, "neighbours": {"Li1": "3 O (1 at 1.88, 1 at 1.90 and 1 at 1.92 Å) [distorted LiO₃ trigonal plane]", "Li2 and Li4": "4 O at 1.92 to 2.05 Å [LiO₄, with angles of 89 to 135°]", "Li3": "4 O (2 at 1.99, 1 at 2.01 and 1 at 2.09 Å) [LiO₄, with angles of 88 to 132°]", "Cu": "3 O (1 at 1.82, 1 at 1.87 and 1 at 1.89 Å) [distorted CuO₃ trigonal plane]", "O1 and O2": "1 Cu at 1.82 to 1.87 Å and 5 Li at 1.90 to 2.05 Å", "O3": "5 Li at 1.88 to 2.09 Å and 1 Cu at 1.89 Å"}, "shortest_distances_of_other_pairs_Å": {"Li–Li": 2.38, "Li–Cu": 2.64, "Cu–Cu": 3.6}, "lowest_mixture_of_other_formulas": [{"formula": "Li2CuO2", "space_group": "Immm", "share_of_atoms": 0.625, "formation_energy_eV_per_atom": -1.555, "structure_is_from": "the Materials Project"}, {"formula": "Li2O", "space_group": "Fm-3m", "share_of_atoms": 0.375, "formation_energy_eV_per_atom": -1.982, "structure_is_from": "the Materials Project"}], "energy_above_that_mixture_meV_per_atom": 75}, "structure": {"cell": {"a": 9.964, "b": 4.94, "c": 6.757, "beta": 111.01}, "sites": [["Li", "4a", 0, 0.1388, 0], ["Li", "4a", 0.1117, 0.3492, 0.7128], ["Li", "4a", 0.1834, 0.216, 0.4093], ["Li", "4a", 0.2535, 0.3457, 0.0975], ["Cu", "4a", 0.3689, 0.1245, 0.8212], ["O", "4a", 0.0513, 0.493, 0.9321], ["O", "4a", 0.1831, 0.0035, 0.663], ["O", "4a", 0.3182, 0.4786, 0.8725]], "relaxed_in": "r²SCAN", "before_relaxation": {"source": "a calculated one from the Alexandria database", "space_group": "Cc", "cell": {"a": 10.133, "b": 5.007, "c": 6.881, "beta": 111.42}, "sites": [["Li", "4a", 0, 0.139, 0], ["Li", "4a", 0.112, 0.3508, 0.7119], ["Li", "4a", 0.1852, 0.214, 0.4109], ["Li", "4a", 0.256, 0.3433, 0.0984], ["Cu", "4a", 0.3706, 0.1235, 0.822], ["O", "4a", 0.0524, 0.4924, 0.9308], ["O", "4a", 0.1836, 0.004, 0.6643], ["O", "4a", 0.3181, 0.4775, 0.8726]]}}, "notes_on_the_results": {"notes": ["Through its 3 to 4 O, each Li shares edges with 1 to 5 Li and 0 to 1 Cu, and corners with 6 to 10 Li (Li–O–Li 90 to 178°) and 2 to 4 Cu. Through its 3 O, Cu shares an edge with 1 Li, and corners with 13 Li.", "Without a U, the gap in r²SCAN of a compound with moments on an open d shell can be several times too narrow."]}, "run_times": {"relaxation_and_ground_state": ["The learned potential PET-MAD, first guess at the structure, which DFT may not use (16 atoms): 15 s on 4 vCPUs (AMD EPYC).", "r²SCAN single point, 2 runs (16 atoms): 23 s (135 k-points, light settings) and 25 s (60 k-points, spin-polarised) on 4 vCPUs (Intel Xeon).", "r²SCAN single point, 16 runs (spin-polarised): from 5 s (16 atoms, 144 k-points, light settings) to 55 s (32 atoms, 144 k-points) on 16 vCPUs, summing to 5.6 min.", "r²SCAN relaxation (16 atoms, 135 k-points, spin-polarised, 6 steps): 32 s on 16 vCPUs (Intel Xeon).", "r²SCAN single point with band energies, 2 runs (32 atoms, 144 k-points, spin-polarised): 36 s (bands at 101 k-points) and 38 s (bands at 16 k-points) on 16 vCPUs.", "Together these used 2.0 vCPU-hours."]}}